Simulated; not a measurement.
{"material": "amorphous SiO₂/largely crystalline HfO₂ with an oxide layer of 75% Al and 25% Pb", "family": "dipole layers between amorphous silica and largely crystalline hafnia", "design": {"dopant": "Pb", "codopant": "Al", "share": 75}, "added_cations_1e14_per_cm2": {"Al": 5.44, "Pb": 1.81}, "method": "Learned potentials made this structure. NEP89 quenched the two films, and PET-MAD relaxed them, and then, with every mass set to 25 u, melted the middle of the stack at 5000 K, held it at 3200 K for 4.5 ps, cooled it to 1400 K in 9 ps and then to 100 K, and relaxed it. r²SCAN at 500 eV (PAW, Γ point, dipole correction) then relaxed it for up to 12 steps, towards 0.12 eV/Å. Atoms tagged 0 stayed where the potentials put them, and those tagged 2 moved as one body. The undoped stacks' and crystalline oxides' values were calculated beforehand in the DFT code, with the same PAW files. A threshold shift is the vacuum step of a blank, which is the same stack with a layer of HfO₂, less this stack's.", "check_against_measurements": "This method missed its check: for six elements, differences between mean shifts were 0.32 V off, where 0.25 was allowed and predicting no change gives 0.44. That supports a large change's direction, and not its size. The other quantities are unchecked. Measured with Al alone, in other stacks: +40 mV for each 10¹⁴/cm² (Suarez-Segovia et al., IEEE Electron Device Letters), and +0.12 V for 0.56 nm of its oxide (Zheng et al., IEEE Transactions on Electron Devices, 2022). No measured shift was compared for Pb.", "limits": "There is no silicon channel, gate metal or fixed charge, and the layer was put at the interface by hand. The potentials have no explicit long-range electrostatics. PET-MAD's energies favour large dipoles more than r²SCAN's do, so it probably exaggerates differences between layers. The slab's free faces can set its gap. The melt's height is fixed by an assumed volume for each oxide, which the added thickness mostly repeats.", "note": "This is one small glass. Its step scatters from glass to glass by 0.6 to 1.2 V, depending on the layer, so only the mean of many is a prediction. A state's shares are as the DFT code divides it among the atoms, and another division would give other shares.", "zero_of_the_shifts": "The blank only adds HfO₂ to HfO₂, which should shift nothing, yet its vacuum step lies 0.26 ± 0.05 V from that of the stack with no layer, for an unknown cause. So the zero of these shifts is unsure by about that much, and those from the blank were mostly more negative than the measured ones. This layer's mean shift is negative from the blank and positive from the stack with no layer, so the calculation doesn't show which way it moves a threshold.", "threshold_shift_of_all_cells_V": {"mean": -0.208, "standard_error": 0.081, "cells": 128, "mean_from_the_stack_with_no_layer": 0.057}, "r2SCAN": {"vacuum_step_hafnia_less_silica_eV": -0.254, "slab_gap_eV": 4.088, "highest_filled_state_shares": {"Si": 0.0, "O": 0.95, "Hf": 0.05, "Pb": 0.0, "Al": 0.0}, "lowest_empty_state_shares": {"Si": 0.07, "O": 0.57, "Hf": 0.26, "Pb": 0.06, "Al": 0.04}, "threshold_shift_V": -1.679, "largest_force_left_eV_per_angstrom": 0.1, "dopants": {"Al": {"effective_coordination_number": 3.92, "oxygen_bond_angstrom": 1.758, "share_of_its_oxygens_on_Si": 0.33, "share_of_its_oxygens_on_Hf": 0.56}, "Pb": {"effective_coordination_number": 3.73, "oxygen_bond_angstrom": 2.394, "share_of_its_oxygens_on_Si": 0.25, "share_of_its_oxygens_on_Hf": 0.75}}, "Si_O_Si_bridges": 43, "oxygens_on_one_Si": 10, "O_O_bonds": 0}, "structure_from_the_learned_potentials": {"cell_angstrom": [10.5, 10.5, 29.0], "elements": "Si O O O O Si Si O O O Si O Si O O Si Si O Si Si O O O O O O O Si O O Si O O O O O O O Si O Si Si O O Si O Si O O O O Si O O O O Si O O O Si O O Si O O Si O O Si Si Si O Hf Hf O O O O O O O O Hf O Hf O O O O O Hf O Hf O Hf O O O O O Hf Hf O O Hf Hf O O O O O Hf Hf O O O O Hf Hf O O O O Hf Hf O O O O Hf Hf O O Hf Hf O Hf Hf O O O Hf O Pb O O Al O Al O Al Pb Al O O Al O O Al O O O", "tags": "0000010110110111001010101011001011000011011001010110110111100001101001002212221211111122212121211221211122121112221111221221121112222221122122111111111111111111111", "positions_angstrom": [[2.89, 8.423, 5.927], [7.888, 6.806, 6.275], [8.286, 2.009, 7.254], [9.665, 8.575, 5.779], [4.387, 8.602, 5.352], [8.919, 2.715, 11.608], [6.776, 9.222, 8.809], [4.14, 3.508, 9.867], [0.504, 5.17, 13.12], [8.072, 8.752, 7.945], [0.683, 9.69, 12.703], [10.366, 5.65, 10.612], [1.938, 3.24, 6.994], [7.239, 0.074, 9.571], [7.735, 5.897, 10.927], [8.894, 5.191, 10.023], [1.843, 8.073, 8.468], [3.144, 2.26, 6.515], [7.223, 6.228, 12.429], [1.388, 6.0, 6.469], [5.933, 2.048, 10.704], [4.971, 0.527, 5.762], [2.238, 9.15, 12.506], [1.742, 9.541, 5.57], [5.956, 5.52, 13.079], [8.966, 5.626, 8.464], [8.638, 3.607, 10.252], [1.088, 3.56, 15.943], [0.643, 9.047, 7.927], [0.4, 2.81, 6.69], [0.511, 1.143, 10.295], [2.182, 4.626, 6.231], [4.35, 7.964, 11.64], [8.689, 3.6, 12.896], [7.006, 9.18, 5.517], [5.868, 2.868, 6.206], [1.496, 6.551, 8.001], [10.315, 5.756, 6.172], [2.76, 8.0, 11.514], [6.238, 8.217, 9.934], [8.16, 8.385, 6.35], [6.821, 0.747, 10.979], [8.108, 1.303, 11.755], [10.125, 0.452, 6.299], [8.85, 5.644, 6.84], [2.111, 1.587, 10.244], [0.329, 9.528, 6.389], [2.206, 8.196, 10.016], [4.987, 1.571, 8.266], [10.44, 2.264, 11.315], [2.09, 6.589, 12.044], [9.874, 1.693, 7.271], [0.321, 10.233, 11.146], [6.894, 7.836, 12.441], [2.157, 7.042, 5.492], [1.869, 7.57, 16.118], [5.836, 8.555, 11.468], [2.014, 4.138, 11.146], [10.447, 8.285, 13.283], [5.635, 9.435, 7.682], [4.702, 1.822, 6.673], [6.578, 3.609, 8.568], [3.113, 8.473, 7.544], [1.075, 5.341, 11.614], [0.636, 0.275, 13.853], [1.97, 3.516, 8.579], [2.576, 3.144, 10.0], [10.328, 1.296, 8.756], [8.047, 4.34, 6.376], [5.439, 2.72, 9.335], [7.188, 3.207, 7.098], [5.518, 9.542, 6.068], [3.502, 2.189, 21.82], [0.001, 0.719, 23.214], [1.705, 6.384, 14.481], [6.997, 2.189, 21.825], [5.246, 4.676, 23.59], [5.252, 7.118, 23.641], [5.232, 8.808, 20.065], [5.253, 9.926, 23.587], [4.344, 10.015, 15.568], [10.276, 6.464, 18.293], [8.813, 8.853, 19.99], [3.539, 9.939, 19.465], [3.486, 0.684, 17.83], [0.156, 4.654, 19.246], [10.498, 4.717, 21.633], [10.496, 7.44, 21.828], [0.006, 9.968, 21.629], [8.432, 0.812, 19.493], [1.754, 9.923, 23.584], [3.915, 8.198, 16.052], [3.498, 4.718, 21.635], [3.586, 4.83, 19.536], [10.499, 2.192, 21.827], [6.701, 4.779, 19.458], [1.767, 8.731, 19.965], [3.499, 7.438, 21.831], [8.747, 4.676, 23.589], [9.199, 4.255, 17.667], [7.004, 7.436, 21.822], [2.071, 2.102, 18.24], [1.408, 7.723, 18.251], [1.957, 5.989, 19.293], [1.753, 1.865, 23.637], [3.502, 0.719, 23.212], [5.574, 0.568, 17.055], [8.745, 7.121, 23.648], [3.418, 8.433, 17.981], [6.533, 9.207, 17.514], [8.728, 3.697, 19.951], [3.505, 9.963, 21.63], [7.0, 5.97, 23.217], [8.748, 3.306, 22.116], [5.172, 5.938, 19.08], [4.99, 4.894, 15.798], [3.681, 3.519, 18.001], [1.119, 3.965, 17.524], [6.998, 0.721, 23.216], [8.749, 8.556, 22.113], [5.616, 0.649, 19.05], [1.747, 4.673, 23.589], [8.753, 9.929, 23.581], [10.416, 1.64, 18.162], [8.438, 2.375, 18.16], [1.749, 8.554, 22.113], [1.799, 0.71, 19.699], [5.271, 3.602, 20.113], [7.541, 1.202, 16.821], [5.247, 1.87, 23.643], [5.248, 3.309, 22.115], [5.252, 8.554, 22.114], [1.743, 7.115, 23.643], [7.0, 9.966, 21.632], [10.494, 5.969, 23.219], [7.002, 9.724, 19.543], [1.758, 3.448, 19.929], [1.75, 3.307, 22.113], [3.496, 5.968, 23.22], [5.744, 7.467, 15.516], [8.747, 1.869, 23.642], [7.0, 4.714, 21.634], [10.338, 10.394, 19.518], [6.601, 3.519, 17.899], [9.812, 0.119, 15.839], [5.938, 10.145, 11.792], [8.464, 6.136, 13.51], [9.233, 5.872, 17.008], [0.196, 9.332, 17.847], [7.147, 7.921, 16.496], [3.617, 6.897, 14.356], [5.086, 3.611, 16.873], [3.369, 1.367, 14.504], [5.195, 6.01, 14.574], [10.024, 6.193, 15.353], [7.67, 6.494, 17.305], [9.544, 4.63, 13.998], [8.42, 8.549, 15.414], [1.817, 2.089, 16.05], [9.248, 7.524, 14.32], [2.062, 4.639, 15.196], [4.973, 2.122, 15.939], [10.158, 3.501, 15.208]]}, "structure_after_r2SCAN": {"cell_angstrom": [10.5, 10.5, 29.0], "elements": "Si O O O O Si Si O O O Si O Si O O Si Si O Si Si O O O O O O O Si O O Si O O O O O O O Si O Si Si O O Si O Si O O O O Si O O O O Si O O O Si O O Si O O Si O O Si Si Si O Hf Hf O O O O O O O O Hf O Hf O O O O O Hf O Hf O Hf O O O O O Hf Hf O O Hf Hf O O O O O Hf Hf O O O O Hf Hf O O O O Hf Hf O O O O Hf Hf O O Hf Hf O Hf Hf O O O Hf O Pb O O Al O Al O Al Pb Al O O Al O O Al O O O", "tags": "0000010110110111001010101011001011000011011001010110110111100001101001002212221211111122212121211221211122121112221111221221121112222221122122111111111111111111111", "positions_angstrom": [[2.89, 8.423, 5.927], [7.888, 6.806, 6.275], [8.286, 2.009, 7.254], [9.665, 8.575, 5.779], [4.387, 8.602, 5.352], [8.981, 2.718, 11.589], [6.776, 9.222, 8.809], [4.15, 3.512, 9.856], [0.505, 5.277, 13.034], [8.072, 8.752, 7.945], [0.705, 9.703, 12.61], [10.448, 5.667, 10.522], [1.938, 3.24, 6.994], [7.236, 0.092, 9.54], [7.814, 5.905, 10.917], [8.959, 5.192, 10.015], [1.843, 8.073, 8.468], [3.144, 2.26, 6.515], [7.268, 6.257, 12.399], [1.388, 6.0, 6.469], [5.958, 2.062, 10.697], [4.971, 0.527, 5.762], [2.277, 9.186, 12.461], [1.742, 9.541, 5.57], [5.946, 5.607, 12.982], [8.966, 5.626, 8.464], [8.713, 3.606, 10.226], [1.271, 3.762, 15.791], [0.643, 9.047, 7.927], [0.4, 2.81, 6.69], [0.541, 1.131, 10.266], [2.182, 4.626, 6.231], [4.404, 8.009, 11.614], [8.746, 3.619, 12.863], [7.006, 9.18, 5.517], [5.868, 2.868, 6.206], [1.496, 6.551, 8.001], [10.315, 5.756, 6.172], [2.82, 8.039, 11.482], [6.271, 8.216, 9.933], [8.16, 8.385, 6.35], [6.858, 0.766, 10.957], [8.154, 1.314, 11.711], [10.125, 0.452, 6.299], [8.85, 5.644, 6.84], [2.143, 1.575, 10.211], [0.329, 9.528, 6.389], [2.247, 8.229, 9.992], [4.987, 1.571, 8.266], [10.495, 2.242, 11.306], [2.165, 6.609, 11.957], [9.874, 1.693, 7.271], [0.344, 10.193, 11.037], [6.99, 7.878, 12.404], [2.157, 7.042, 5.492], [1.938, 7.856, 15.921], [5.893, 8.582, 11.466], [2.042, 4.129, 11.145], [10.527, 8.256, 13.156], [5.635, 9.435, 7.682], [4.702, 1.822, 6.673], [6.578, 3.609, 8.568], [3.113, 8.473, 7.544], [1.127, 5.372, 11.564], [0.578, 0.321, 13.7], [1.97, 3.516, 8.579], [2.587, 3.139, 9.994], [10.328, 1.296, 8.756], [8.047, 4.34, 6.376], [5.444, 2.72, 9.333], [7.188, 3.207, 7.098], [5.518, 9.542, 6.068], [3.717, 2.5, 21.623], [0.216, 1.03, 23.016], [1.726, 6.617, 14.325], [7.212, 2.499, 21.628], [5.462, 4.987, 23.393], [5.467, 7.428, 23.444], [5.433, 9.148, 19.857], [5.468, 10.236, 23.389], [4.5, 10.288, 15.346], [10.432, 6.738, 18.155], [9.02, 9.144, 19.788], [3.704, 10.158, 19.276], [3.737, 0.92, 17.676], [0.37, 4.922, 19.072], [10.713, 5.027, 21.436], [10.711, 7.751, 21.631], [0.222, 10.278, 21.432], [8.671, 1.112, 19.333], [1.969, 10.234, 23.387], [3.976, 8.491, 15.814], [3.714, 5.028, 21.437], [3.809, 5.108, 19.348], [10.714, 2.502, 21.63], [6.924, 5.109, 19.257], [1.98, 8.994, 19.761], [3.715, 7.748, 21.633], [8.962, 4.987, 23.392], [9.422, 4.51, 17.49], [7.219, 7.747, 21.625], [2.304, 2.359, 18.074], [1.575, 7.973, 18.059], [2.163, 6.253, 19.064], [1.969, 2.175, 23.439], [3.717, 1.029, 23.014], [5.813, 0.797, 16.859], [8.961, 7.431, 23.451], [3.583, 8.678, 17.748], [6.731, 9.457, 17.345], [8.941, 3.995, 19.767], [3.721, 10.273, 21.432], [7.215, 6.281, 23.02], [8.963, 3.617, 21.918], [5.365, 6.233, 18.881], [5.062, 5.119, 15.692], [3.907, 3.741, 17.854], [1.34, 4.203, 17.354], [7.214, 1.032, 23.019], [8.964, 8.867, 21.916], [5.958, 1.024, 18.8], [1.962, 4.983, 23.392], [8.969, 10.24, 23.384], [10.63, 1.9, 17.964], [8.647, 2.647, 17.982], [1.964, 8.864, 21.916], [2.01, 0.982, 19.523], [5.502, 3.92, 19.914], [7.783, 1.458, 16.619], [5.462, 2.18, 23.446], [5.464, 3.619, 21.918], [5.468, 8.865, 21.917], [1.958, 7.426, 23.445], [7.215, 10.277, 21.435], [10.71, 6.279, 23.021], [7.225, 10.05, 19.364], [1.976, 3.727, 19.743], [1.965, 3.617, 21.916], [3.712, 6.279, 23.023], [5.796, 7.67, 15.388], [8.963, 2.18, 23.445], [7.216, 5.025, 21.437], [10.548, 10.688, 19.337], [6.833, 3.819, 17.704], [9.89, 0.294, 15.745], [5.988, 10.169, 11.779], [8.479, 6.151, 13.506], [9.36, 6.136, 16.911], [0.374, 9.588, 17.687], [7.209, 8.089, 16.379], [3.663, 7.107, 14.189], [5.302, 3.843, 16.743], [3.65, 1.713, 14.358], [5.201, 6.212, 14.457], [10.132, 6.358, 15.262], [7.772, 6.697, 17.248], [9.608, 4.677, 13.939], [8.483, 8.658, 15.274], [2.071, 2.329, 15.889], [9.289, 7.595, 14.218], [2.162, 4.878, 15.003], [5.242, 2.385, 15.758], [10.324, 3.59, 15.104]]}, "run_times": ["melt and quench of 2 cells with the learned potential PET-MAD, 64 runs (163 atoms): 2,264 to 5,360 s each on 4 vCPUs (AMD EPYC, Intel Xeon).", "r²SCAN relaxation, 128 runs (163 atoms): 98 to 851 s each on 16 vCPUs (AMD EPYC, Intel Xeon).", "HSE06 single point, 4 runs (163 atoms): 408 to 839 s each on 16 vCPUs (AMD EPYC, Intel Xeon)."]}